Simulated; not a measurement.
{"formula": "AgVO3·H2O", "space_group": "Pnma", "property": "orbital make-up of the electronic states", "method": {"name": "r²SCAN+rVV10, with Löwdin's projections of the states", "program": "our DFT code", "known_error": "In our tests on 61 crystals, our DFT code and VASP agreed within 0.05 eV on a centre and 1 point on a share nine times in ten, but another choice of orbitals often changes a share by 10 to 60% of itself, and typically moves a centre by 0.1 eV, or by 0.3 for an early metal's d and 0.7 for a metal's p."}, "notes": ["Our DFT code projects the states on free atoms' orbitals, made orthogonal by Löwdin's method, and our own script averages over energy, so counts and shares are approximate.", "A shell's centre is the mean energy of the middle 80% of its filled states, over all its element's atoms, and its marks are the means around their 10% and 90% points. Its count includes its share of the bonds, so a formally empty shell has one too.", "What a shell has below the lowest energy that is counted, as in the 2s bands of N, O and F, is left out, so its count can be short.", "Energies are from the valence-band top, and states are counted down to −12 eV. A shell may have gaps between its marks, so its centre is a mean and needn't be a level. Weight in a distant band can pull a mark far out, and the centre too.", "The shares of the highest filled and the lowest empty state are means over any states that are degenerate with them. Those within 0.3 eV can differ, since a flatter band nearby can outweigh that state.", "The rest of the states lies in shells that aren't named, such as most elements' outer s, or in no orbital, as between the atoms. Most metals' empty p shells aren't projected on, so their neighbours' counts and shares take in part of that weight.", "The remaining notes are on the crystal's structure and ground state.", "r²SCAN+rVV10 puts Cu's and Ag's filled d levels too high, so such a compound's gap is typically 0.8 to 1.5 eV too narrow, and can close."], "values": {"filled_shells": {"Ag 4d": {"electrons_per_atom": 9.8, "centre_eV": -1.51, "lower_mark_eV": -3.6, "upper_mark_eV": -0.4}, "V 3d": {"electrons_per_atom": 2.9, "centre_eV": -4.05, "lower_mark_eV": -5.6, "upper_mark_eV": -1.7}, "O 2p": {"electrons_per_atom": 4.8, "centre_eV": -3.49, "lower_mark_eV": -6.2, "upper_mark_eV": -1.3}, "H 1s": {"electrons_per_atom": 0.3, "centre_eV": -7.23, "lower_mark_eV": -7.9, "upper_mark_eV": -5.1}}, "shares_within_0.3_eV_of_the_valence_band_top_percent": {"Ag 4d": 55, "O 2p": 36, "V 3d": 4, "the rest": 5}, "shares_within_0.3_eV_of_the_conduction_band_bottom_percent": {"V 3d": 76, "O 2p": 18, "Ag 4d": 1, "the rest": 4}, "shares_of_the_highest_filled_state_percent": {"O 2p": 46, "Ag 4d": 45, "V 3d": 2, "the rest": 7}, "shares_of_the_lowest_empty_state_percent": {"V 3d": 80, "O 2p": 16, "Ag 4d": 1, "the rest": 3}}, "structure": {"cell": {"a": 6.565, "b": 3.69, "c": 15.382}, "sites": [["Ag", "4c", 0.0862, 0.25, 0.0941], ["V", "4c", 0.3804, 0.25, 0.9387], ["O", "4c", 0.0842, 0.25, 0.4685], ["O", "4c", 0.1243, 0.25, 0.9453], ["O", "4c", 0.1994, 0.25, 0.2281], ["O", "4c", 0.4513, 0.25, 0.8372], ["H", "8d", 0.1427, 0.0449, 0.2607]], "relaxed_in": "r²SCAN+rVV10", "starting_structure": "a calculated one from the Materials Project"}, "ground_state": {"method": "r²SCAN+rVV10", "program": "our DFT code", "energy_above_hull_meV_per_atom": 57, "magnetic_order": "none"}, "run_times": {"this_property": ["Our DFT code, r²SCAN+rVV10 single point with density of states (32 atoms, 84 k-points, 540-point k-mesh for the density of states): 41 s on 16 vCPUs (AMD EPYC)."]}}